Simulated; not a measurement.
{"material": "amorphous Sb₂₆Te₅₈Se₁₆", "family": "selector and phase-change alloys", "design": {"base": "Te", "second": "Se", "second_percent": 16, "third": "Sb", "third_percent": 26, "fourth": null, "fourth_percent": 0}, "nominal_atomic_percent": {"Sb": 26.0, "Se": 16.0, "Te": 58.0}, "method": "One cell of this glass, which learned potentials quenched from the melt and DFT then relaxed. One cell's values scatter about the glass's. The melts were cooled under a load, which was chosen to bring six trial glasses near their measured densities. So fast a quench leaves more disorder than a real glass has, and the composition may really crystallise or unmix. VASP then calculated the cells in r²SCAN+rVV10 at one k-point, without spin. A cell counts as relaxed if no force is over 0.15 eV/Å. A learned potential proposes how the ions follow a strain or a field, and directions in which it slides are pinned. That can leave one cell's modulus a fifth too high. The moduli are Voigt's averages, an upper bound. Neighbours are counted within 0.4 Å of the sum of their covalent radii but not across four-membered rings, and their means are over the atoms. The mean bond length averages each kind of bond's median. The formation energy is from the elements' crystals and molecules, whose runs had their own cutoff and k-meshes, with no correction. The electrons' responses are plain r²SCAN's. The spectrum is of independent electrons on a finer mesh, with the empty bands raised by HSE06's shift. Tauc's line is fitted where α is 100,000 to 400,000 per cm. The index is at 1550 nm, from that spectrum alone. The index leaves out the defects' absorption, below the Tauc gap or under 0.25 eV in r²SCAN. A nearly gapless cell's index can be a fifth from the others'.", "check_against_measurements": {"summary": "Against measurements on chalcogenide films and glasses, this method's mean error, and its root-mean-square error in a change, were: density 3% low and 4% (32 cases, and 1 with no value); Young's modulus 14% low and 20% (32 cases); index 7% high and 11% (18 cases); dielectric constant κ 4% high and 24% (8 cases, and 2 with no value); Tauc gap 22% low and 29% (27 cases). Over amorphous materials of all sorts, they were 1% high and 2% for 50 bond lengths, and 1% high and 13% for 53 coordination numbers. Between like materials the Tauc gap did no better than predicting no change. There were too few cases to judge dielectric constant κ. No formation energy or thermal conductivity was compared.", "properties": {"density": {"bar": "met", "least_change_taken_as_resolved": "10%"}, "Young's modulus": {"bar": "missed, with an error in a change of 20%, against a bar of 13% and 44% for predicting no change", "least_change_taken_as_resolved": "22%"}, "refractive index": {"bar": "missed, with an error in a change of 11%, against a bar of 3.5% and 22% for predicting no change", "least_change_taken_as_resolved": "13%"}, "mean bond length": {"bar": "missed, with an error in a change of 2.7% among films, against a bar of 2% and 22% for predicting no change", "least_change_taken_as_resolved": "4%"}, "mean coordination number": {"bar": "missed, with an error in a change of 13% (15% among films), against a bar of 10% and 69% for predicting no change", "least_change_taken_as_resolved": "17%"}}, "failed": {"Tauc gap, between like materials": "an error in a change of 29%, against a bar of 9% and 24% for predicting no change"}}, "atoms_in_the_cell": {"Sb": 26, "Se": 16, "Te": 58}, "density_g_per_cm3": 5.709, "youngs_modulus_gpa": 20.192, "mean_coordination": 2.42, "mean_bond_length_angstrom": 2.809, "formation_energy_ev_per_atom": -0.013, "refractive_index": 4.58, "tauc_gap_ev": 0.722, "bulk_modulus_gpa": 16.342, "shear_modulus_gpa": 7.802, "hse06_gap_between_levels_at_gamma_ev": 0.267, "failures": ["It gave no response to a field. Its gap in r²SCAN is under 0.25 eV, which is too narrow for a finite field."], "structure_from_the_learned_potential": {"cubic_cell_side_angstrom": 14.911, "positions_angstrom": {"Sb": [[6.181, 6.472, 10.513], [11.241, 0.852, 5.601], [5.383, 12.779, 6.802], [12.856, 12.919, 9.501], [1.336, 2.626, 0.926], [11.662, 7.293, 3.334], [9.234, 8.106, 6.415], [2.117, 12.574, 4.338], [9.381, 14.54, 1.24], [3.282, 8.569, 12.455], [13.81, 14.649, 2.645], [4.149, 4.051, 13.332], [10.822, 5.266, 9.372], [7.74, 6.426, 2.752], [13.978, 7.33, 6.745], [8.991, 3.765, 5.674], [14.89, 9.933, 11.169], [12.773, 3.805, 14.138], [10.934, 9.617, 10.702], [13.329, 3.914, 3.693], [8.33, 11.815, 9.085], [4.946, 9.666, 8.945], [14.367, 11.074, 1.069], [2.392, 7.492, 4.33], [1.762, 12.742, 8.607], [2.378, 5.925, 8.013]], "Se": [[2.241, 9.112, 10.074], [1.528, 8.475, 6.628], [14.731, 5.266, 8.135], [5.236, 7.196, 8.109], [5.406, 12.655, 9.441], [14.689, 11.013, 8.57], [7.266, 14.232, 14.545], [12.413, 11.717, 11.777], [3.152, 11.27, 6.736], [14.469, 6.309, 4.29], [9.303, 8.472, 3.275], [7.123, 10.248, 7.385], [6.146, 9.037, 11.23], [11.606, 1.261, 3.07], [12.331, 12.678, 1.644], [10.792, 10.859, 8.393]], "Te": [[6.143, 2.893, 11.717], [14.741, 4.45, 12.06], [11.249, 6.274, 13.398], [12.818, 2.98, 6.494], [1.488, 13.126, 1.544], [14.287, 5.2, 1.078], [1.725, 2.413, 12.514], [8.971, 7.447, 9.236], [11.137, 6.005, 6.178], [3.158, 5.058, 5.438], [7.795, 0.789, 3.377], [3.849, 0.305, 7.022], [6.133, 13.453, 3.361], [7.732, 12.143, 13.174], [9.678, 4.459, 2.434], [6.826, 10.23, 0.133], [0.738, 2.307, 3.768], [9.764, 12.316, 5.205], [10.994, 0.067, 13.411], [9.012, 0.07, 11.45], [3.836, 12.131, 12.855], [5.734, 3.521, 8.455], [8.814, 8.272, 14.269], [5.655, 2.312, 0.565], [14.389, 1.527, 8.881], [1.073, 12.162, 12.874], [9.626, 4.578, 11.916], [3.477, 0.48, 0.883], [13.004, 7.866, 9.955], [2.978, 3.196, 8.787], [4.328, 14.856, 12.65], [12.983, 13.46, 5.936], [10.967, 0.499, 9.497], [0.105, 14.441, 10.801], [8.456, 13.902, 7.109], [12.592, 8.423, 0.71], [3.374, 5.981, 11.29], [8.285, 11.67, 2.831], [6.672, 5.781, 13.886], [4.984, 8.85, 4.533], [12.29, 9.797, 4.674], [3.635, 0.205, 4.204], [8.967, 3.288, 8.491], [5.565, 0.401, 10.118], [0.689, 7.911, 13.546], [3.975, 10.832, 2.863], [0.637, 14.504, 6.615], [4.863, 7.552, 0.237], [10.731, 10.281, 14.791], [6.33, 2.495, 5.835], [7.255, 6.115, 5.63], [4.984, 3.917, 2.747], [9.849, 2.194, 14.881], [14.162, 0.936, 0.021], [1.987, 9.156, 0.789], [12.588, 2.635, 10.742], [14.842, 10.1, 3.714], [3.177, 5.635, 1.467]]}}, "structure_relaxed_by_dft": {"cubic_cell_side_angstrom": 15.097, "positions_angstrom": {"Sb": [[6.154, 6.597, 10.445], [11.511, 0.884, 5.798], [5.348, 12.972, 6.933], [12.782, 12.93, 9.507], [1.461, 2.584, 0.928], [11.886, 7.498, 3.359], [9.483, 8.079, 6.588], [2.199, 12.769, 4.326], [9.533, 14.574, 1.348], [3.247, 8.571, 12.533], [13.959, 14.854, 2.751], [4.14, 4.094, 13.357], [10.887, 5.164, 9.576], [7.982, 6.655, 2.713], [14.272, 7.46, 6.777], [9.252, 3.832, 5.641], [14.933, 10.096, 11.224], [12.949, 3.864, 14.369], [10.972, 9.766, 10.886], [13.751, 4.209, 3.597], [8.32, 11.965, 9.185], [5.01, 9.83, 8.903], [14.501, 11.21, 1.218], [2.66, 7.647, 4.366], [1.663, 12.804, 8.694], [2.49, 6.035, 7.983]], "Se": [[2.237, 9.488, 10.244], [1.762, 8.48, 6.775], [15.005, 5.426, 8.191], [5.268, 7.328, 8.04], [5.562, 12.804, 9.535], [14.769, 11.092, 8.577], [7.436, 14.206, 14.794], [12.379, 11.856, 11.864], [3.183, 11.44, 6.799], [14.814, 6.55, 4.309], [9.551, 8.67, 3.387], [7.207, 10.389, 7.42], [6.128, 9.119, 11.227], [11.81, 1.345, 3.273], [12.469, 12.873, 1.904], [10.866, 10.897, 8.518]], "Te": [[6.342, 2.919, 11.987], [14.871, 4.273, 12.229], [11.444, 6.255, 13.566], [13.282, 2.926, 6.703], [1.546, 13.324, 1.545], [14.538, 5.365, 1.061], [1.796, 2.304, 12.621], [9.12, 7.431, 9.387], [11.447, 6.034, 6.321], [3.278, 5.127, 5.436], [7.693, 0.851, 3.25], [3.749, 0.302, 7.211], [6.178, 13.634, 3.458], [7.835, 12.094, 13.445], [9.84, 4.619, 2.473], [6.806, 10.136, 0.117], [0.862, 2.437, 3.766], [9.902, 12.502, 5.226], [11.186, 14.977, 13.732], [9.095, 14.976, 11.87], [3.508, 12.507, 12.426], [5.832, 3.632, 8.337], [8.843, 8.271, 14.59], [5.67, 2.455, 0.577], [14.384, 1.656, 8.955], [0.875, 12.887, 13.07], [9.659, 4.672, 12.152], [3.601, 0.506, 1.061], [13.144, 8.057, 10.198], [3.114, 3.195, 8.692], [4.516, 15.05, 12.878], [13.147, 13.631, 6.032], [10.861, 0.367, 9.783], [15.002, 14.394, 10.885], [8.611, 13.988, 7.163], [12.737, 8.685, 0.728], [3.308, 6.01, 11.245], [8.208, 11.721, 3.065], [6.607, 5.974, 13.89], [5.156, 9.094, 4.55], [12.512, 9.972, 4.773], [3.659, 0.303, 4.353], [9.072, 3.315, 8.506], [5.747, 0.645, 10.424], [0.65, 8.029, 13.602], [3.96, 10.962, 2.847], [0.64, 14.639, 6.684], [4.714, 7.548, 0.197], [10.744, 10.398, 14.949], [6.598, 2.457, 5.819], [7.526, 6.147, 5.648], [5.188, 4.029, 2.86], [10.077, 2.0, 0.102], [14.374, 0.965, 0.137], [1.873, 9.288, 0.725], [12.587, 2.449, 10.969], [15.078, 10.275, 3.869], [3.236, 5.656, 1.699]]}}, "run_times": ["melt and quench on a learned NEP in LAMMPS, and an anneal on PET-MAD-S 1.6, 6 runs (100 atoms): 865 to 1,418 s each on 4 vCPUs (AMD EPYC).", "r²SCAN+rVV10 relaxation in VASP, 6 runs (100 atoms): 1,301 to 2,966 s each on 16 vCPUs (AMD EPYC, Intel Xeon).", "a step, with no result, 4 runs: 90 to 5,961 s each on 16 vCPUs (AMD EPYC, Intel Xeon).", "r²SCAN+rVV10 elastic constants in VASP, 6 runs (100 atoms): 1,175 to 1,613 s each on 16 vCPUs (AMD EPYC, Intel Xeon).", "HSE06 levels in VASP, 4 runs (100 atoms): 167 to 271 s each on 16 vCPUs (AMD EPYC, Intel Xeon).", "r²SCAN optical spectrum in VASP, 4 runs (100 atoms): 383 to 773 s each on 16 vCPUs (AMD EPYC, Intel Xeon)."]}